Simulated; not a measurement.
{"material": "amorphous Si₀.₉Hf₀.₁O₂ on SiGe", "family": "amorphous insulators on silicon, germanium and other cubic channels", "design": {"channel": "SiGe", "host": "Si", "guest": "Hf", "share": 0.1, "nitrogen": 0}, "what": "one cell of amorphous Si₀.₉Hf₀.₁O₂", "formula": "Hf4O76Si34", "method": "Quenched from the melt with the learned potential PET-MAD, which also gave the vibrations, and relaxed with its cell in r²SCAN (our DFT code). The gap with vibrations is from one snapshot, so its difference from the gap at rest is noisy. A gap is at Γ. It passes over one filled level for every 20 anions, and up to as many empty ones that are spread over fewer than ten atoms. The optical permittivity is from r²SCAN in VASP.", "check_against_measurements": {"summary": "This method failed its check, against internal photoemission from one group on 12 channels and photoemission from seven groups on silicon. Between channels, a change in the insulator's conduction edge over the channel's valence edge was 0.68 eV off (root mean square), where 0.5 was allowed and predicting no change gives 0.70. A change of insulator was 0.69 eV off for electrons, against 0.64, and 0.87 for holes, against 0.92. Without silica, both were about twice as far off as predicting no change. Against internal photoemission, the conduction edges of insulators other than silica lay 0.5 eV too low on silicon, on average, and 0.5 eV too high on germanium. Barriers for holes were 0.7 eV too high on average, and Al₂O₃'s and HfO₂'s on silicon 0.9 to 2.3 eV too high. Nine of the alloy channels weren't compared, SiGe among them. The channel's gap, which the barrier for electrons subtracts, is unchecked, as are the density, the permittivity and the bonds.", "properties": {}}, "caveats": ["By our own rule, a cell is partly crystallised if its cations' strongest Bragg peak is over half a perfect crystal's. Glassy ones have 0.15 to 0.4 of it, and some lie between.", "The hybrid's gaps of these glasses can miss those of real films by about 2 eV either way. Silica's is 9.9 eV against a measured 8.9 (Afanas'ev and Stesmans, 2000)."], "quench_ps": 13.8, "partly_crystallised": false, "density_g_cm3": 2.976, "optical_permittivity_zz": 2.368, "gap_ev": {"r2scan": 5.669, "hse06": 6.816, "dielectric_dependent_pbe0": 9.353, "dielectric_dependent_pbe0_with_vibrations": 9.109}, "cations": {"Hf": {"anions_around": 5.75, "median_bond_angstrom": 2.044}, "Si": {"anions_around": 4.0, "median_bond_angstrom": 1.623}}, "largest_force_left_ev_angstrom": 0.038, "structure_from_learned_potential": {"lattice_angstrom": [[11.798, 0.0, 0.0], [0.0, 11.798, 0.0], [0.0, 0.0, 11.798]], "sites_fractional": [["O", 0.7986, 0.6619, 0.4208], ["O", 0.8845, 0.2769, 0.4479], ["O", 0.9852, 0.6221, 0.9597], ["Si", 0.5331, 0.7965, 0.3545], ["Si", 0.1199, 0.1025, 0.8055], ["O", 0.1554, 0.5998, 0.5787], ["O", 0.7992, 0.1779, 0.2714], ["Si", 0.1496, 0.8619, 0.2198], ["Si", 0.9268, 0.9659, 0.5191], ["O", 0.4121, 0.3362, 0.1346], ["Si", 0.0012, 0.5142, 0.8743], ["O", 0.1697, 0.1031, 0.4626], ["O", 0.8586, 0.7726, 0.0729], ["Si", 0.169, 0.1825, 0.5772], ["Si", 0.4652, 0.8309, 0.9273], ["Si", 0.6694, 0.4797, 0.1582], ["Si", 0.6603, 0.7206, 0.8343], ["O", 0.0549, 0.9193, 0.5125], ["Si", 0.123, 0.6397, 0.7044], ["O", 0.5403, 0.2341, 0.6108], ["O", 0.2698, 0.2748, 0.5728], ["O", 0.4238, 0.8464, 0.4172], ["Si", 0.5362, 0.4927, 0.7867], ["Si", 0.2698, 0.0861, 0.1684], ["O", 0.0142, 0.8685, 0.2051], ["O", 0.4082, 0.8663, 0.0477], ["O", 0.1085, 0.4294, 0.8934], ["Hf", 0.4541, 0.5179, 0.3354], ["O", 0.8955, 0.0535, 0.418], ["Si", 0.9349, 0.1646, 0.6745], ["O", 0.5582, 0.0135, 0.07], ["O", 0.2176, 0.2019, 0.2307], ["O", 0.6822, 0.1788, 0.0899], ["O", 0.4412, 0.4718, 0.6867], ["O", 0.1273, 0.9738, 0.8495], ["Si", 0.9768, 0.3651, 0.3948], ["Si", 0.5843, 0.1175, 0.5508], ["O", 0.1833, 0.7277, 0.1904], ["O", 0.7551, 0.278, 0.9052], ["O", 0.8441, 0.858, 0.5125], ["O", 0.959, 0.8326, 0.8845], ["O", 0.679, 0.3584, 0.222], ["O", 0.6935, 0.1413, 0.4694], ["Si", 0.8041, 0.378, 0.9778], ["O", 0.0321, 0.303, 0.2854], ["O", 0.4819, 0.4971, 0.9145], ["O", 0.664, 0.83, 0.7482], ["O", 0.1918, 0.898, 0.3459], ["O", 0.19, 0.9747, 0.1468], ["O", 0.3793, 0.7435, 0.8677], ["Si", 0.601, 0.1216, 0.9976], ["Si", 0.1743, 0.9645, 0.4646], ["O", 0.3867, 0.0263, 0.2181], ["O", 0.4912, 0.9357, 0.8405], ["O", 0.5835, 0.7605, 0.9428], ["O", 0.8911, 0.4391, 0.8939], ["O", 0.188, 0.1004, 0.6866], ["O", 0.3116, 0.1384, 0.0481], ["O", 0.1067, 0.2924, 0.0669], ["Hf", 0.6767, 0.2296, 0.7699], ["Si", 0.9069, 0.7858, 0.1995], ["O", 0.7103, 0.4699, 0.0273], ["Hf", 0.4174, 0.3604, 0.5663], ["O", 0.4986, 0.2128, 0.9659], ["O", 0.0374, 0.2245, 0.5994], ["O", 0.1701, 0.776, 0.9309], ["O", 0.8999, 0.4716, 0.3576], ["O", 0.6047, 0.6124, 0.7709], ["O", 0.2813, 0.9374, 0.5459], ["O", 0.1761, 0.2033, 0.8779], ["O", 0.7428, 0.5704, 0.2282], ["O", 0.5247, 0.6604, 0.365], ["Si", 0.2014, 0.5931, 0.2324], ["Si", 0.7565, 0.2562, 0.1705], ["Si", 0.8155, 0.1642, 0.4055], ["Si", 0.5687, 0.9264, 0.7255], ["O", 0.8163, 0.2298, 0.6782], ["O", 0.5091, 0.396, 0.4311], ["Si", 0.4711, 0.9419, 0.1458], ["Si", 0.1772, 0.5196, 0.4698], ["O", 0.3117, 0.4814, 0.4582], ["Si", 0.3858, 0.2515, 0.0309], ["O", 0.4797, 0.8799, 0.6314], ["Si", 0.8468, 0.5874, 0.3156], ["O", 0.8119, 0.8365, 0.2845], ["O", 0.1665, 0.4561, 0.1962], ["O", 0.3375, 0.5709, 0.22], ["Si", 0.4154, 0.9308, 0.5231], ["O", 0.9891, 0.1445, 0.7991], ["O", 0.2267, 0.61, 0.7891], ["Si", 0.0889, 0.843, 0.8428], ["O", 0.8541, 0.3205, 0.0952], ["O", 0.6182, 0.3858, 0.7724], ["O", 0.1561, 0.601, 0.3613], ["O", 0.6446, 0.8332, 0.4252], ["O", 0.5372, 0.5191, 0.1704], ["O", 0.7863, 0.6907, 0.8777], ["O", 0.0837, 0.4162, 0.468], ["Si", 0.8966, 0.7289, 0.9489], ["O", 0.9417, 0.6608, 0.2477], ["O", 0.0136, 0.5662, 0.7474], ["O", 0.651, 0.0942, 0.8753], ["Si", 0.1362, 0.316, 0.1984], ["Si", 0.2637, 0.6795, 0.902], ["Hf", 0.3995, 0.4915, 0.0558], ["O", 0.3046, 0.348, 0.962], ["O", 0.0992, 0.776, 0.7203], ["O", 0.2764, 0.5946, 0.0073], ["Si", 0.7755, 0.7976, 0.412], ["O", 0.9093, 0.0349, 0.6342], ["O", 0.6226, 0.0425, 0.6647], ["O", 0.4793, 0.0511, 0.4915], ["O", 0.5341, 0.8526, 0.2292], ["Si", 0.1668, 0.3193, 0.9471]]}, "structure_after_r2scan": {"lattice_angstrom": [[12.017, 0.116, 0.306], [0.116, 11.061, -0.235], [0.306, -0.235, 12.125]], "sites_fractional": [["O", 0.8228, 0.6642, 0.4128], ["O", 0.8759, 0.3009, 0.4602], ["O", 0.9673, 0.6261, 0.9528], ["Si", 0.5322, 0.7598, 0.3545], ["Si", 0.13, 0.112, 0.8017], ["O", 0.1672, 0.5861, 0.5799], ["O", 0.7792, 0.2045, 0.2954], ["Si", 0.1413, 0.8675, 0.2125], ["Si", 0.9229, 0.9734, 0.5193], ["O", 0.4243, 0.3505, 0.1516], ["Si", 0.013, 0.5045, 0.8847], ["O", 0.1626, 0.1155, 0.4652], ["O", 0.8497, 0.7961, 0.0694], ["Si", 0.1607, 0.2003, 0.579], ["Si", 0.459, 0.8346, 0.9267], ["Si", 0.673, 0.5077, 0.1454], ["Si", 0.6589, 0.7191, 0.8238], ["O", 0.0483, 0.9177, 0.499], ["Si", 0.1331, 0.6222, 0.7063], ["O", 0.4877, 0.2304, 0.5935], ["O", 0.2485, 0.3063, 0.5752], ["O", 0.4277, 0.8053, 0.4346], ["Si", 0.5386, 0.4817, 0.7712], ["Si", 0.2792, 0.0789, 0.1733], ["O", 0.0098, 0.8855, 0.1957], ["O", 0.4091, 0.8535, 0.0535], ["O", 0.1277, 0.4432, 0.9262], ["Hf", 0.4489, 0.4708, 0.3006], ["O", 0.8906, 0.0711, 0.4293], ["Si", 0.9411, 0.1732, 0.6878], ["O", 0.5646, 0.9926, 0.0855], ["O", 0.2293, 0.2032, 0.2387], ["O", 0.6991, 0.1537, 0.1092], ["O", 0.454, 0.4839, 0.6707], ["O", 0.1375, 0.9755, 0.8391], ["Si", 0.9713, 0.3675, 0.3858], ["Si", 0.5681, 0.1201, 0.5544], ["O", 0.1727, 0.7251, 0.183], ["O", 0.7383, 0.2912, 0.9261], ["O", 0.8274, 0.8733, 0.5104], ["O", 0.9573, 0.8498, 0.8857], ["O", 0.6619, 0.3747, 0.201], ["O", 0.687, 0.1564, 0.4934], ["Si", 0.8186, 0.3771, 0.9897], ["O", 0.0305, 0.2792, 0.2884], ["O", 0.4806, 0.4972, 0.8961], ["O", 0.6431, 0.8278, 0.7369], ["O", 0.1842, 0.9086, 0.333], ["O", 0.1952, 0.9736, 0.1378], ["O", 0.3713, 0.759, 0.858], ["Si", 0.6179, 0.1026, 0.0184], ["Si", 0.1688, 0.968, 0.4567], ["O", 0.3856, 0.0129, 0.2272], ["O", 0.4836, 0.9513, 0.8507], ["O", 0.573, 0.7536, 0.9295], ["O", 0.9211, 0.4041, 0.9054], ["O", 0.189, 0.113, 0.6796], ["O", 0.3326, 0.1318, 0.06], ["O", 0.1203, 0.278, 0.0762], ["Hf", 0.6864, 0.2098, 0.7958], ["Si", 0.9021, 0.8022, 0.1898], ["O", 0.7475, 0.5002, 0.0303], ["Hf", 0.4023, 0.3734, 0.552], ["O", 0.5222, 0.2089, 0.9939], ["O", 0.0306, 0.2424, 0.6082], ["O", 0.1584, 0.7707, 0.9257], ["O", 0.9014, 0.4624, 0.318], ["O", 0.6284, 0.5917, 0.7643], ["O", 0.2766, 0.9365, 0.5266], ["O", 0.1936, 0.2076, 0.8782], ["O", 0.736, 0.5917, 0.2324], ["O", 0.5252, 0.6151, 0.3488], ["Si", 0.2022, 0.5959, 0.2376], ["Si", 0.751, 0.2602, 0.1805], ["Si", 0.8037, 0.1838, 0.4225], ["Si", 0.5465, 0.9309, 0.7283], ["O", 0.8208, 0.2361, 0.7044], ["O", 0.4952, 0.3658, 0.4122], ["Si", 0.4725, 0.92, 0.1553], ["Si", 0.1767, 0.5215, 0.4582], ["O", 0.3054, 0.4713, 0.4283], ["Si", 0.4043, 0.2513, 0.0521], ["O", 0.4523, 0.8877, 0.6449], ["Si", 0.8508, 0.5915, 0.2966], ["O", 0.8129, 0.8525, 0.2868], ["O", 0.1585, 0.4545, 0.2103], ["O", 0.3349, 0.5718, 0.2119], ["Si", 0.4104, 0.916, 0.5233], ["O", 0.0008, 0.1573, 0.8037], ["O", 0.2383, 0.6014, 0.7824], ["Si", 0.0856, 0.8434, 0.8405], ["O", 0.8534, 0.315, 0.1045], ["O", 0.5981, 0.3497, 0.7624], ["O", 0.1601, 0.6218, 0.3659], ["O", 0.6415, 0.8062, 0.4159], ["O", 0.5452, 0.5485, 0.1331], ["O", 0.7824, 0.7149, 0.8699], ["O", 0.0726, 0.4282, 0.451], ["Si", 0.886, 0.7454, 0.9448], ["O", 0.9391, 0.6654, 0.221], ["O", 0.0348, 0.5364, 0.756], ["O", 0.6723, 0.068, 0.8981], ["Si", 0.1357, 0.3072, 0.2065], ["Si", 0.2642, 0.6819, 0.8927], ["Hf", 0.4104, 0.5098, 0.0427], ["O", 0.3202, 0.3464, 0.9856], ["O", 0.0957, 0.7651, 0.7225], ["O", 0.2867, 0.6073, 0.9997], ["Si", 0.7749, 0.8018, 0.4077], ["O", 0.9181, 0.0362, 0.6411], ["O", 0.6003, 0.0575, 0.6765], ["O", 0.4942, 0.0246, 0.4851], ["O", 0.5243, 0.8239, 0.2359], ["Si", 0.1845, 0.3202, 0.9646]]}, "run_times": ["r²SCAN and HSE06 on the channel's crystal in our DFT code (8 atoms): 40 s on 16 vCPUs (AMD EPYC).", "melt, quench and vibrations of the glass with PET-MAD, 6 runs (114 atoms): 2,569 to 2,647 s each on 4 vCPUs (AMD EPYC).", "r²SCAN relaxation of the glass in our DFT code, 6 runs (114 atoms): 123 to 323 s each on 16 vCPUs (AMD EPYC, Intel Xeon).", "levels of the glass in our DFT code, once with HSE06 and twice with dielectric-dependent PBE0, 6 runs (114 atoms): 223 to 369 s each on 16 vCPUs (AMD EPYC, Intel Xeon).", "melt and quench of the insulator on the channel with PET-MAD, 10 runs (236 atoms): 541 to 1,343 s each on 16 vCPUs (AMD EPYC, Intel Xeon).", "r²SCAN relaxation of the stack in our DFT code, 10 runs (236 atoms): 123 to 351 s each on 16 vCPUs (AMD EPYC, Intel Xeon)."]}